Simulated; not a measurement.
{"formula": "HgCd(SCN)4", "space_group": "I-4", "property": "orbital make-up of the electronic states", "method": {"name": "r²SCAN, with Löwdin's projections of the states", "program": "our DFT code", "known_error": "In our tests on 61 crystals, our DFT code and VASP agreed within 0.05 eV on a centre and 1 point on a share nine times in ten, but another choice of orbitals often changes a share by 10 to 60% of itself, and typically moves a centre by 0.1 eV, or by 0.3 for an early metal's d and 0.7 for a metal's p."}, "notes": ["Our DFT code projects the states on free atoms' orbitals, made orthogonal by Löwdin's method, and our own script averages over energy, so counts and shares are approximate.", "A shell's centre is the mean energy of the middle 80% of its filled states, over all its element's atoms, and its marks are the means around their 10% and 90% points. Its count includes its share of the bonds, so a formally empty shell has one too.", "What a shell has below the lowest energy that is counted, as in the 2s bands of N, O and F, is left out, so its count can be short.", "In our tests against measurement (in arXiv:1505.05245 and arXiv:2007.11150), r²SCAN put the d states of Zn and Cd 1.6 to 3.2 eV too high.", "Energies are from the valence-band top, and states are counted down to −12 eV, or −17 for Hg 5d and Cd 4d. A shell may have gaps between its marks, so its centre is a mean and needn't be a level. Weight in a distant band can pull a mark far out, and the centre too.", "The shares of the highest filled and the lowest empty state are means over any states that are degenerate with them. Those within 0.3 eV can differ, since a flatter band nearby can outweigh that state.", "These states are calculated without spin–orbit coupling, which would split Hg 5d.", "The remaining notes are on the crystal's structure and ground state.", "The gap in r²SCAN is typically 20 to 30% too narrow, by our tests."], "caution": "Some of these results are doubtful; see the notes after them.", "values": {"filled_shells": {"Hg 5d": {"electrons_per_atom": 10.0, "centre_eV": -5.69, "lower_mark_eV": -6.6, "upper_mark_eV": -4.1}, "Cd 4d": {"electrons_per_atom": 9.9, "centre_eV": -7.11, "lower_mark_eV": -8.0, "upper_mark_eV": -4.2}, "C 2p": {"electrons_per_atom": 2.1, "centre_eV": -3.84, "lower_mark_eV": -5.5, "upper_mark_eV": -3.2}, "N 2p": {"electrons_per_atom": 3.8, "centre_eV": -3.43, "lower_mark_eV": -7.1, "upper_mark_eV": -0.4}, "S 3p": {"electrons_per_atom": 4.3, "centre_eV": -2.13, "lower_mark_eV": -6.2, "upper_mark_eV": -0.2}}, "shares_within_0.3_eV_of_the_valence_band_top_percent": {"S 3p": 71, "N 2p": 24, "Hg 5d": 3, "the rest": 1}, "shares_within_0.3_eV_of_the_conduction_band_bottom_percent": {"S 3p": 24, "N 2p": 15, "C 2p": 8, "the rest": 53}, "shares_of_the_highest_filled_state_percent": {"S 3p": 72, "N 2p": 21, "Hg 5d": 6, "the rest": 1}, "shares_of_the_lowest_empty_state_percent": {"S 3p": 23, "N 2p": 13, "C 2p": 6, "the rest": 58}}, "structure": {"cell": {"a": 11.626, "c": 4.241}, "sites": [["Hg", "2a", 0, 0, 0], ["Cd", "2c", 0, 0.5, 0.25], ["C", "8g", 0.0826, 0.2635, 0.8651], ["N", "8g", 0.0509, 0.3489, 0.98], ["S", "8g", 0.1292, 0.1457, 0.6967]], "relaxed_in": "r²SCAN", "starting_structure": "a calculated one from the Materials Project"}, "ground_state": {"method": "r²SCAN", "program": "our DFT code", "energy_above_hull_meV_per_atom": 306, "magnetic_order": "none"}, "notes_on_the_results": {"notes": ["The rest of the states lies in shells that aren't named, such as most elements' outer s, or in no orbital, as between the atoms. At the conduction-band bottom it is so large that the named shells are a poor description. Most metals' empty p shells aren't projected on, so their neighbours' counts and shares take in part of that weight."]}, "run_times": {"this_property": ["Our DFT code, r²SCAN single point with density of states (14 atoms, 7×7×7 k-mesh, 14×14×14 k-mesh for the density of states): 2.2 min on 16 vCPUs (Intel Xeon)."]}}